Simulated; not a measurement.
{"formula": "LiBa4Sb3O12", "space_group": "Im-3m", "property": "lattice thermal conductivity", "of": {"temperature_K": 600}, "method": {"name": "the phonons' Boltzmann equation with three-phonon, four-phonon and isotope scattering, and wave-like tunnelling between branches, on forces from r²SCAN", "program": "The DFT code, phono3py 4.13 and FourPhonon 1.3, with our own scripts for the force constants", "known_error": "In our tests near 300 K, some in PBEsol, crystals that were too anharmonic for this method or had imaginary modes came out at 0.3 to 4 times the measured value."}, "notes": ["The crystal is taken as perfectly ordered, and any mixing of its elements on one kind of site, as in a solid solution, would usually lower the conductivity, and greatly if their masses differ widely.", "Wavevectors q are in the reciprocal axes of the conventional cell.", "The values leave out spin–orbit coupling.", "The remaining notes are on the crystal's structure and ground state.", "The gap in r²SCAN is typically 20 to 30% too narrow, by our tests."], "caution": "Some of these results are doubtful; see the notes after them.", "values": {"conductivity_W_per_m_K": null}, "structure": {"cell": {"a": 8.239}, "sites": [["Li", "2a", 0, 0, 0], ["Ba", "8c", 0.25, 0.25, 0.25], ["Sb", "6b", 0, 0.5, 0.5], ["O", "12d", 0.25, 0, 0.5], ["O", "12e", 0.269, 0, 0]], "relaxed_in": "r²SCAN", "starting_structure": "a calculated one from the Materials Project"}, "ground_state": {"method": "r²SCAN", "program": "dft", "energy_above_hull_meV_per_atom": 0, "magnetic_order": "none"}, "notes_on_the_results": {"notes": ["The conductivity isn't settled, since at 600 K the calculated widths of its phonons are on average 15.1% of their frequencies, counting none as over 100%, and we trust this perturbation theory only up to 8%. Without four-phonon scattering, whose calculated rates are unsure once they are so high, the mean width would be 5.0%. The fitted force constants give no imaginary phonon.", "The solution itself came to 1.37 W/(m K), as a mean over directions. That and the figures below may be far off, and count as no values. In our tests, crystals that were too anharmonic mostly came out at 0.4 to 0.9 times their measured conductivities, but CuI at 4 times. The force constants were fitted to the forces in 34 randomly displaced supercells, with Born charges found by perturbation theory with r²SCAN.", "The heat capacity is 2.80 MJ/(m³ K). In displacements as large as classical thermal motion's, the cubic forces are 24% of the harmonic ones. The strongest bonds set that figure, which says little of a loosely held atom. Over all the modes, most of which carry little heat, the phonons' widths are on average 15.1% of their frequencies, and would be 5.0% without four-phonon scattering. Four-phonon collisions make 23% of the scattering of those that carry the heat.", "Half of the heat is carried by phonons below 47 cm⁻¹, and nine tenths below 331, in a spectrum that reaches 752 and whose widest gap runs from 437 to 491. Half is carried by free paths of over 7.5 nm, in modes that hold 0.34% of the heat capacity. Half is carried by phonons that are faster than 2.8 km/s, and half by those that live longer than 2.4 ps. These medians follow whichever modes still carry the heat, so more scattering can raise them.", "By frequency, in steps of 100 cm⁻¹ from zero, the shares of the heat are 62, 20, 6, 6, 1 and 2%, with 3% above 600. By branch, counted from the lowest at each wavevector, the first 6 carry 10, 22, 26, 1, 1 and 2%, and the other 54 together 39%.", "These are the 8 modes with the largest shares of the heat on this mesh of 343 wavevectors, each with its number of equivalent wavevectors, its frequency, speed and lifetime, and their joint share: branch 3 at q = (1/7, 1/7, 0), ×12, 47 cm⁻¹, 5.4 km/s, 6.5 ps, 22.3%; branch 2 at q = (1/7, 1/7, 0), ×12, 29 cm⁻¹, 3.4 km/s, 10 ps, 14.1%; branch 1 at q = (1/7, 1/7, 0), ×12, 25 cm⁻¹, 2.9 km/s, 5.4 ps, 5.4%; branch 2 at q = (2/7, 1/7, 1/7), ×24, 46 cm⁻¹, 2.8 km/s, 3.3 ps, 4.6%; branch 3 at q = (2/7, 0, 0), ×6, 61 cm⁻¹, 4.6 km/s, 3.6 ps, 3.8%; branch 1 at q = (2/7, 1/7, 1/7), ×24, 43 cm⁻¹, 2.6 km/s, 1.6 ps, 1.9%; branch 2 at q = (3/7, 1/7, 0), ×24, 58 cm⁻¹, 2.0 km/s, 2.1 ps, 1.3%; branch 1 at q = (2/7, 0, 0), ×6, 40 cm⁻¹, 3.1 km/s, 2.4 ps, 1.2%. The modes nearest Γ also stand for the longer waves that the mesh misses, so their shares, and those of the lowest frequencies, depend on the mesh. The four-phonon rates are sampled at random, so the lifetime and share of a mode that is scattered mostly that way can be far off.", "It would be 35% higher without four-phonon scattering, the same with one isotope of each element, and 1% higher by relaxation times. Tunnelling between modes gives 44% of it, or 0.60 W/(m K), which is left out of the shares of the heat above. Our own correction for the longest sound waves, which phono3py's mesh samples poorly, gives 11% of the conductivity. In grains of 100 nm, whose walls scatter every phonon, it is 1.26 W/(m K), or 92% as much. That includes 0.60 W/(m K) of tunnelling, which was calculated again with the walls' scattering added to the modes' widths. Of the heat in those grains, tunnelling aside, half is carried below 61 cm⁻¹ and nine tenths below 355, and the lowest three branches carry 51%. Tunnelling isn't calculated again for the mean values without four-phonon scattering and with one isotope of each element, but is held at 0.60 W/(m K).", "By the fitted force constants, the lowest optical mode at Γ is 63 cm⁻¹, with 100% of its kinetic energy on Ba; and the lowest mode of the waves that double the cell, at N, is 62 cm⁻¹, moving the atoms mostly across the wavevector, with 88% of its kinetic energy on Ba. A mode can be low because its atoms are heavy, so these shares needn't show which atom is held most loosely.", "At 600 K its phonons are strongly damped. Heat then also shifts their frequencies, which is left out, and can change the value by a third or more. This cell is nearly made up of copies of a smaller one, whose branches it folds together, so tunnelling's share isn't settled. In our test, on structures that a learned potential relaxed and with its forces, practically pure MgO, Si and AlN in cells of 16 to 64 atoms got 11 to 25% less conductivity than in their own cells, and up to 22% of it counted as tunnelling, against under 1%.", "A separate calculation of its harmonic spectrum, by frozen waves, found no imaginary mode at its own wavevectors."]}, "run_times": {"this_property": ["Drawing of randomly displaced supercells: 2 s on 4 vCPUs (AMD EPYC).", "r²SCAN single point, 22 runs: from 8 s (100 atoms, 2 k-points) to 24 s (100 atoms, 9 k-points) on 16 vCPUs (AMD EPYC), summing to 4.1 min.", "r²SCAN single point, 16 runs: from 11 s (80 atoms, 1 k-point) to 18 s (80 atoms, 2 k-points) on 4 vCPUs (AMD EPYC), summing to 4.0 min.", "r²SCAN DFPT permittivity and Born charges with their ground state (20 atoms, 4×4×4 k-mesh, further k-points of its own for the field's response): 17 s on 16 vCPUs (AMD EPYC).", "phono3py and FourPhonon, phonon Boltzmann transport with three-phonon scattering and randomly sampled four-phonon processes, after a fit of force constants to given forces (20 atoms, 343 three-phonon q-points): 2.6 min on 16 vCPUs (AMD EPYC).", "Together these used 2.1 vCPU-hours."]}}